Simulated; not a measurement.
{"formula": "MgSiO3", "space_group": "C2/c", "property": "point defect", "of": {"defect": "N on O's site", "site": ["O", "8f", 0.1469, 0.4419, 0.5785]}, "method": {"name": "HSE06 supercell at one k-point, with the atoms held where r²SCAN left them after a search in PBEsol, and corrected for its size", "program": "VASP 6.6.1, with our DFT code for the band gap and the permittivities, and pydefect 0.10.1 for the correction", "known_error": "Only two deep acceptors' levels were checked, which were 0.06 and 0.13 eV deeper than measured."}, "notes": ["Charges from +1 to −1 were calculated, in a supercell of 80 atoms whose images lie 9.6 Å apart. There, at one mean-value k-point, away from Γ, VASP relaxed nine defect structures with PBEsol, and then, with r²SCAN, the best at each charge that the defect held. A relaxation stops, often at its first step in the second functional, once it is predicted to gain under 4 meV more in the first or 8 meV in the second, and that gain is counted. One that runs out of steps may have up to 50 meV left. The size correction (after Kumagai and Oba) uses a static permittivity of 6.1 to 8.3 by axis. Of three sites it is on the one that is lowest at a charge of −1, by 1.15 and 1.56 eV in PBEsol. Its other charges were started only there, and on another site its levels may differ.", "Only the nearest neighbours are listed, so longer bonds may be left out.", "The remaining notes are on the crystal's structure and ground state.", "A real form can lie above another if it is made at high pressure or temperature. DFT can also misrank two forms, as r²SCAN puts rutile above anatase, and hcp Co above bcc.", "The gap in r²SCAN is typically 20 to 30% too narrow, by our tests."], "caution": "Some of these results are doubtful; see the notes after them.", "values": {"host_band_gap_eV": 6.64, "stable_charges": [0, -1], "further_charges_may_be_stable": true, "transition_levels": [{"charges": "0/-1", "above_valence_band_eV": 2.46, "below_conduction_band_eV": 4.17}]}, "structure": {"cell": {"a": 9.39, "b": 8.818, "c": 4.993, "beta": 102.45}, "sites": [["Mg", "4e", 0, 0.0958, 0.25], ["Mg", "4e", 0, 0.7286, 0.25], ["Si", "8f", 0.2017, 0.4095, 0.2853], ["O", "8f", 0.1211, 0.2656, 0.1322], ["O", "8f", 0.1218, 0.0916, 0.6408], ["O", "8f", 0.1469, 0.4419, 0.5785]], "relaxed_in": "r²SCAN", "starting_structure": "a calculated one from the Materials Project"}, "ground_state": {"method": "r²SCAN", "program": "our DFT code", "energy_above_hull_meV_per_atom": 9, "magnetic_order": "none"}, "notes_on_the_results": {"notes": ["VASP then ran HSE06 on three of the defect's structures and on the perfect cell, with the atoms held. Those are the states that were stable in r²SCAN or might become so, and the hybrid hasn't tested any other charge. The valence-band top is the perfect cell's highest level, moved by r²SCAN's step from its k-point to the true top, and the gap of 6.6 eV is HSE06's by our DFT code.", "The study in r²SCAN has these doubts. At a charge of +1, but for the move of the valence-band top to HSE06's, holes are bound hardly more deeply than in the perfect crystal, if at all, and may lie on the host. So that charge isn't counted. Whether a charge more positive than 0 is stable isn't known, since that turns on an energy that this method can't give. The hybrid ran only on its structures, so a level beside a charge of +1 isn't settled here either.", "As the Fermi level rises through the gap, the defect's charge goes from 0 to −1. (0/−1) lies 2.46 eV above the valence-band top and 4.17 eV below the conduction-band bottom. No positive state was found to be stable in the gap.", "Counting from the valence-band top, the study from r²SCAN's energies, in the same gap, has (+1/0) at 0.04 eV; (0/−1) at 2.57 eV. Not all of that study's levels are settled.", "At a charge of −1, it has 2 Si at 1.67 Å and 1 Mg at 2.12 Å, where O had 2 Si at 1.68 Å and 1 Mg at 2.33 Å. At a charge of 0, with one unpaired electron and 77% of the atoms' spin on one N, it has 2 Si at 1.76 Å and 1 Mg at 2.23 Å, where O had 2 Si at 1.68 Å and 1 Mg at 2.33 Å.", "HSE06 often makes so wide a gap too narrow, by a few tenths of an eV or, in the widest, by over 2 eV, so levels may lie further from one edge or both than is given, and one just inside the true gap may be missed.", "The remaining notes are on the crystal's structure and ground state.", "The crystal lies 9 meV per atom above another structure of this formula, a measured one (COD 1548551) in space group P2_1/c."]}, "run_times": {"this_property": ["Our DFT code, r²SCAN single point (20 atoms, 48 k-points): 9 s on 4 vCPUs (AMD EPYC).", "Our DFT code, HSE06 single point with band energies (20 atoms, 36 k-points, bands at 1 k-point): 38 s on 16 vCPUs (AMD EPYC).", "Our DFT code, r²SCAN single point with band energies (20 atoms, 90 k-points, bands at 4 k-points): 12 s on 4 vCPUs (AMD EPYC).", "Our DFT code, r²SCAN DFPT Γ-point phonons, permittivity and Born charges with their ground state (20 atoms, 48 k-points, further k-points of its own for the field's response): 43 s on 16 vCPUs (AMD EPYC).", "pydefect, finite-size charge corrections, 11 runs: 2 to 3 s each on 4 vCPUs (AMD EPYC), summing to 32 s.", "Its runs, timed or not, include those on the perfect crystal, and the semilocal search for the defect's structures."]}}